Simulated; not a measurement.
{"formula": "La6Sn2AsSe3", "space_group": "C2/m", "property": "optical response and colour of a metal", "method": {"name": "r²SCAN+rVV10", "program": "dft", "known_error": "In our tests on 21 metals, its reflectance near 633 nm missed the measured one by 4 percentage points in the median, but by 19 to 28 in copper, TiN and AuAl₂, and in an earlier test by 38 in VN."}, "notes": ["The spectrum is that of independent particles, without local fields or spin–orbit coupling. The free electrons' damping isn't calculated, but taken as 0.1 eV. The transitions between bands are smeared by 0.1 eV, and their lifetimes, which would smooth peaks and dips, are left out.", "A reflectance is a flat surface's at normal incidence, and the colour is that of its mirror reflection in daylight. They and ε are means over polarisations. The film is free-standing and has that mean ε, and the sunlight is AM1.5G. The sphere is far smaller than the wavelength, and a value for a range is a mean over photon energy.", "r²SCAN+rVV10 misplaces the f levels of La, so the transitions from or to them are unreliable.", "The lowest plasmon is taken as the first energy at which ε₁ rises through zero with an ε₂ under 2, or under 5 if that zero is sharp. The strongest peak of energy loss can lie far higher. Over 8 eV ε₁ often grazes zero, so the plasmon can be many eV wide, and another zero could have counted. Its energy hasn't been tested against measurement."], "values": {"unscreened_plasma_energy_of_free_electrons_eV": 2.55, "least_unscreened_plasma_energy_over_polarisations_eV": 2.4, "polarisation_of_plasmon_and_onset": "none, as they are those of the mean ε", "lowest_plasmon_eV": 11.87, "interband_onset_eV": null, "reflectance_percent": {"450 nm": 33, "550 nm": 32, "633 nm": 31, "650 nm": 32}, "permittivity_at_633_nm": {"ε1": 5.3, "ε2": 7.6}, "interband_ε2": {"0.5 eV": 6.0, "0.75 eV": 8.8, "1 eV": 12, "1.25 eV": 12, "1.5 eV": 9.9, "2 eV": 7.3, "3 eV": 8.0, "5 eV": 7.2}, "colour_CIELAB": {"L*": 63, "a*": -2, "b*": -2, "C*": 2}, "sunlight_absorbed_by_an_opaque_piece_percent": 64, "daylight_through_a_10_nm_film_percent": 47, "width_of_hyperbolic_range_eV": 0.0, "absorption_of_a_small_sphere_in_water_um2_per_um3": {"400 to 700 nm": 15, "700 to 1350 nm": 8.1}, "mean_interband_ε2_from_800_to_2500_nm": 10}, "structure": {"cell": {"a": 19.324, "b": 4.45, "c": 8.863, "beta": 102.75}, "sites": [["La", "4i", 0.164, 0, 0.0774], ["La", "4i", 0.1646, 0, 0.5864], ["La", "4i", 0.5005, 0, 0.7581], ["Sn", "4i", 0.3339, 0, 0.6688], ["As", "2a", 0, 0, 0], ["Se", "2c", 0, 0, 0.5], ["Se", "4i", 0.3339, 0, 0.166]], "relaxed_in": "r²SCAN+rVV10", "starting_structure": "a guess, made by putting other elements into a known structure and scaling its cell"}, "ground_state": {"method": "r²SCAN+rVV10", "program": "dft", "energy_above_hull_meV_per_atom": 30, "magnetic_order": "none"}, "notes_on_the_results": {"notes": ["The free electrons' plasma energy is 2.55 eV (2.6 along b, 2.6 at 46° from c and 2.4 at 34° from a). The mean ε₁ first rises through zero at 0.61 eV, but with an ε₂ of 9.6 that is too damped to count as a plasmon. The lowest zero that is sharp, or has little loss, is the plasmon at 11.87 eV.", "Up to 8 eV, the mean ε₂ of the transitions between bands has local peaks of 12 at 1.1 eV, 8.8 at 2.6 eV, 8.5 at 4.2 eV and 7.6 at 6.8 eV. It is already over 1 at 0.3 eV, the lowest energy that is looked at, so no onset is given. A clear window, in which it stays under 1 just above the plasmon, is looked for only where the plasmon lies under 5 eV.", "At 633 nm, depending on the polarisation, the reflectance runs from 29 to 34%, a contrast of 5 points.", "The absorption of a small sphere of it in water has no strong, clear peak between 0.5 and 5 eV, but rises to 46 μm² per μm³ by 5 eV. The sphere's plasmon needs ε₁ near −3.5 and a small ε₂.", "From 6.49 eV to 6.89 eV, ε₁ is negative for one polarisation and positive for another, and that is the widest of several such stretches. But to count as hyperbolic it has to be larger in size than ε₂ in both, and no such range is 0.05 eV wide. Within that stretch it comes nearest at 6.69 eV, where ε is −0.91 + 7.6i along b and 0.91 + 7.4i at 32° from a."]}, "run_times": {"this_property": ["r²SCAN+rVV10 single point with independent-particle optics (12 atoms, 200 k-points, 100-point k-mesh for the optics, 252 bands, k·p interpolation between the k-points): 1.9 min on 16 vCPUs (AMD EPYC)."]}}